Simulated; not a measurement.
{"material": "amorphous SiO₂/largely crystalline HfO₂ with an oxide layer of 75% Ti and 25% V", "family": "dipole layers between amorphous silica and largely crystalline hafnia", "design": {"dopant": "V", "codopant": "Ti", "share": 75}, "added_cations_1e14_per_cm2": {"Ti": 5.44, "V": 1.81}, "method": "Learned potentials made this structure. NEP89 quenched the two films, and PET-MAD relaxed them, and then, with every mass set to 25 u, melted the middle of the stack at 5000 K, held it at 3200 K for 4.5 ps, cooled it to 1400 K in 9 ps and then to 100 K, and relaxed it. r²SCAN at 500 eV (PAW, Γ point, dipole correction) then relaxed it for up to 12 steps, towards 0.12 eV/Å. Atoms tagged 0 stayed where the potentials put them, and those tagged 2 moved as one body. The undoped stacks' and crystalline oxides' values were calculated beforehand in the DFT code, with the same PAW files. A threshold shift is the vacuum step of a blank, which is the same stack with a layer of HfO₂, less this stack's.", "check_against_measurements": "This method missed its check: for six elements, differences between mean shifts were 0.32 V off, where 0.25 was allowed and predicting no change gives 0.44. That supports a large change's direction, and not its size. The other quantities are unchecked. Measured with Ti alone, in other stacks: about +0.25 V for 1 nm of its oxide (Maeng et al., Applied Physics Letters 96, 082905, 2010). No measured shift was compared for V.", "limits": "There is no silicon channel, gate metal or fixed charge, and the layer was put at the interface by hand. The potentials have no explicit long-range electrostatics. PET-MAD's energies favour large dipoles more than r²SCAN's do, so it probably exaggerates differences between layers. The slab's free faces can set its gap. The melt's height is fixed by an assumed volume for each oxide, which the added thickness mostly repeats.", "note": "This is one small glass. Its step scatters from glass to glass by 0.6 to 1.2 V, depending on the layer, so only the mean of many is a prediction. A state's shares are as the DFT code divides it among the atoms, and another division would give other shares.", "zero_of_the_shifts": "The blank only adds HfO₂ to HfO₂, which should shift nothing, yet its vacuum step lies 0.26 ± 0.05 V from that of the stack with no layer, for an unknown cause. So the zero of these shifts is unsure by about that much, and those from the blank were mostly more negative than the measured ones. This layer's mean shift is negative from the blank and positive from the stack with no layer, so the calculation doesn't show which way it moves a threshold.", "threshold_shift_of_all_cells_V": {"mean": -0.18, "standard_error": 0.066, "cells": 126, "mean_from_the_stack_with_no_layer": 0.095}, "r2SCAN": {"vacuum_step_hafnia_less_silica_eV": -1.751, "slab_gap_eV": 2.321, "highest_filled_state_shares": {"Si": 0.0, "O": 0.95, "Hf": 0.05, "Ti": 0.0, "V": 0.0}, "lowest_empty_state_shares": {"Si": 0.0, "O": 0.23, "Hf": 0.01, "Ti": 0.03, "V": 0.72}, "threshold_shift_V": -0.224, "largest_force_left_eV_per_angstrom": 0.069, "dopants": {"Ti": {"effective_coordination_number": 4.04, "oxygen_bond_angstrom": 1.848, "share_of_its_oxygens_on_Si": 0.48, "share_of_its_oxygens_on_Hf": 0.38}, "V": {"effective_coordination_number": 4.02, "oxygen_bond_angstrom": 1.745, "share_of_its_oxygens_on_Si": 0.12, "share_of_its_oxygens_on_Hf": 0.5}}, "Si_O_Si_bridges": 42, "oxygens_on_one_Si": 12, "O_O_bonds": 0}, "structure_from_the_learned_potentials": {"cell_angstrom": [10.5, 10.5, 29.0], "elements": "Si Si O O O Si O Si Si O O Si O O Si O O O O O O Si O O Si Si Si Si O O O Si O O O O Si O Si O O O O O Si O O O Si O O Si O Si O O Si O O O Si O Si O O O O O Si O Si O O O O Hf O Hf O Hf O O Hf O Hf Hf O O Hf O O O Hf O Hf O Hf O O O Hf O Hf O Hf Hf O Hf O O O O O O O O O O O O Hf O O O O Hf Hf O O Hf O O O Hf Hf Hf O Hf O O Hf O O O O O Ti O O O O O O Ti O V Ti O O Ti O V O O Ti O O O Ti", "tags": "0110110001000111101101101011110110011101111111001001001110100000110001002121111122221222211212122111112211122121112121212212121212222122211122111111111111111111111111111", "positions_angstrom": [[5.265, 9.789, 6.081], [7.574, 5.742, 9.138], [2.319, 4.806, 13.258], [4.364, 3.748, 6.486], [8.606, 5.146, 10.252], [0.773, 4.682, 12.676], [2.082, 4.79, 7.136], [4.171, 7.804, 8.094], [0.012, 1.104, 6.808], [2.999, 9.517, 11.715], [4.382, 6.175, 7.814], [0.307, 8.926, 5.816], [2.952, 1.602, 7.291], [7.513, 0.238, 15.074], [8.977, 9.055, 11.004], [5.873, 9.511, 16.588], [6.572, 6.099, 12.628], [5.263, 8.869, 7.458], [9.509, 2.727, 10.866], [6.93, 1.814, 12.126], [6.665, 4.502, 8.606], [3.714, 8.165, 11.243], [1.776, 2.921, 9.037], [0.81, 10.486, 5.92], [8.248, 1.64, 11.072], [8.231, 9.89, 6.053], [2.947, 6.296, 13.479], [6.559, 7.294, 11.518], [6.539, 5.164, 15.186], [8.676, 0.105, 10.689], [0.596, 0.721, 8.306], [6.034, 6.298, 14.152], [1.037, 9.389, 14.076], [3.448, 6.298, 5.445], [4.139, 8.991, 5.155], [6.61, 6.745, 9.994], [2.953, 0.557, 11.256], [7.487, 2.132, 9.68], [2.056, 1.378, 8.624], [0.274, 3.288, 13.301], [9.316, 8.276, 9.629], [9.312, 4.706, 15.983], [5.213, 8.135, 11.787], [4.831, 3.214, 13.363], [9.905, 4.167, 10.174], [1.5, 1.173, 11.662], [1.498, 8.148, 5.025], [10.365, 4.466, 8.613], [8.53, 1.338, 14.418], [6.758, 9.815, 5.394], [2.825, 8.132, 7.236], [6.281, 3.149, 9.413], [8.307, 6.558, 7.906], [2.994, 7.885, 5.628], [3.805, 8.004, 9.645], [2.934, 0.524, 9.639], [5.416, 2.469, 12.046], [8.932, 0.849, 6.445], [10.154, 8.686, 12.057], [9.318, 9.075, 5.127], [3.603, 5.219, 6.706], [0.397, 2.699, 6.697], [4.455, 2.186, 7.092], [5.073, 0.924, 6.255], [5.509, 3.515, 10.8], [0.662, 4.669, 11.072], [5.297, 2.321, 8.491], [10.45, 8.149, 7.235], [1.056, 3.74, 7.806], [9.447, 9.71, 16.672], [9.045, 8.014, 8.064], [8.076, 9.159, 7.486], [2.225, 5.754, 23.915], [1.445, 7.838, 16.872], [9.221, 5.754, 23.912], [10.418, 6.238, 16.45], [7.548, 10.196, 18.447], [3.966, 5.613, 19.852], [5.823, 4.578, 20.295], [7.465, 5.783, 19.668], [9.214, 2.944, 23.971], [2.22, 0.503, 23.921], [0.472, 1.795, 23.549], [0.476, 0.542, 21.966], [7.704, 0.881, 19.996], [9.227, 9.633, 22.452], [9.226, 0.505, 23.923], [0.471, 3.268, 22.163], [3.973, 7.043, 23.547], [2.206, 1.562, 14.085], [5.371, 6.806, 19.026], [5.722, 8.193, 23.974], [9.16, 8.702, 18.625], [5.718, 0.503, 23.908], [2.022, 8.651, 18.708], [7.48, 0.536, 21.965], [2.224, 4.381, 22.444], [9.237, 4.956, 20.267], [2.105, 4.559, 20.286], [2.363, 1.866, 19.455], [5.745, 3.202, 18.526], [0.306, 7.848, 19.638], [9.218, 4.379, 22.446], [7.459, 5.79, 21.965], [0.504, 5.851, 19.734], [4.056, 0.523, 19.739], [9.304, 2.005, 19.852], [5.716, 4.383, 22.448], [2.225, 2.946, 23.972], [9.498, 6.582, 18.094], [2.223, 8.196, 23.973], [5.913, 1.905, 20.016], [2.237, 9.964, 20.337], [6.619, 7.753, 14.611], [7.477, 8.514, 22.162], [4.701, 1.258, 15.168], [5.718, 5.751, 23.926], [9.245, 9.937, 20.375], [3.961, 0.534, 21.96], [7.664, 7.756, 19.672], [5.724, 9.625, 22.444], [5.715, 2.944, 23.972], [1.036, 4.996, 17.831], [3.974, 8.51, 22.154], [10.052, 1.224, 15.174], [3.968, 1.794, 23.541], [2.131, 3.314, 17.929], [3.97, 3.258, 22.147], [6.832, 2.403, 16.961], [7.472, 7.043, 23.549], [0.476, 8.514, 22.152], [0.477, 5.791, 21.96], [7.465, 3.264, 22.153], [0.506, 0.98, 19.894], [0.476, 7.047, 23.543], [2.224, 9.632, 22.446], [3.977, 5.787, 21.963], [6.001, 8.666, 18.547], [2.56, 6.919, 19.447], [1.821, 7.048, 14.457], [7.468, 1.797, 23.543], [9.228, 8.194, 23.975], [4.7, 1.38, 17.901], [3.98, 4.16, 18.413], [5.707, 9.805, 20.3], [7.942, 2.802, 14.673], [0.605, 1.535, 13.194], [7.589, 7.922, 17.217], [4.395, 6.267, 14.157], [0.422, 10.066, 18.478], [3.942, 9.352, 18.508], [2.895, 6.984, 12.009], [7.716, 8.371, 11.746], [7.661, 4.016, 16.022], [9.175, 1.101, 12.934], [2.059, 8.824, 15.345], [3.57, 2.56, 14.596], [10.42, 5.965, 13.154], [0.48, 1.941, 17.669], [7.565, 8.822, 15.699], [2.879, 3.297, 16.125], [0.187, 0.482, 16.696], [9.493, 7.627, 15.068], [4.285, 1.316, 11.742], [5.826, 0.842, 16.428], [1.74, 10.423, 16.356], [7.178, 4.614, 18.014], [3.591, 8.983, 15.042], [0.042, 7.759, 13.561]]}, "structure_after_r2SCAN": {"cell_angstrom": [10.5, 10.5, 29.0], "elements": "Si Si O O O Si O Si Si O O Si O O Si O O O O O O Si O O Si Si Si Si O O O Si O O O O Si O Si O O O O O Si O O O Si O O Si O Si O O Si O O O Si O Si O O O O O Si O Si O O O O Hf O Hf O Hf O O Hf O Hf Hf O O Hf O O O Hf O Hf O Hf O O O Hf O Hf O Hf Hf O Hf O O O O O O O O O O O O Hf O O O O Hf Hf O O Hf O O O Hf Hf Hf O Hf O O Hf O O O O O Ti O O O O O O Ti O V Ti O O Ti O V O O Ti O O O Ti", "tags": "0110110001000111101101101011110110011101111111001001001110100000110001002121111122221222211212122111112211122121112121212212121212222122211122111111111111111111111111111", "positions_angstrom": [[5.265, 9.789, 6.081], [7.601, 5.732, 9.147], [2.605, 4.927, 13.22], [4.364, 3.748, 6.486], [8.655, 5.168, 10.261], [1.042, 4.846, 12.671], [2.082, 4.79, 7.136], [4.171, 7.804, 8.094], [0.012, 1.104, 6.808], [3.217, 9.63, 11.69], [4.382, 6.175, 7.814], [0.307, 8.926, 5.816], [2.952, 1.602, 7.291], [8.151, 0.429, 15.342], [9.187, 9.118, 11.008], [6.475, 9.74, 16.729], [6.843, 6.242, 12.694], [5.263, 8.869, 7.458], [9.631, 2.786, 10.824], [7.263, 1.839, 12.056], [6.665, 4.502, 8.606], [3.89, 8.246, 11.273], [1.774, 2.922, 9.036], [0.81, 10.486, 5.92], [8.4, 1.703, 10.857], [8.231, 9.89, 6.053], [3.246, 6.371, 13.62], [6.748, 7.38, 11.533], [6.987, 5.261, 15.227], [8.95, 0.194, 10.734], [0.596, 0.721, 8.306], [6.369, 6.395, 14.244], [1.603, 9.416, 14.058], [3.448, 6.298, 5.445], [4.139, 8.991, 5.155], [6.702, 6.766, 10.032], [3.22, 0.658, 11.221], [7.602, 2.114, 9.498], [2.056, 1.378, 8.624], [0.555, 3.453, 13.312], [9.405, 8.322, 9.614], [9.922, 5.029, 16.022], [5.405, 8.227, 11.772], [5.238, 3.222, 13.365], [9.999, 4.255, 10.196], [1.871, 1.397, 11.733], [1.498, 8.148, 5.025], [10.365, 4.466, 8.613], [9.172, 1.515, 14.676], [6.758, 9.815, 5.394], [2.825, 8.132, 7.236], [6.35, 3.122, 9.349], [8.307, 6.558, 7.906], [2.994, 7.885, 5.628], [3.874, 7.988, 9.674], [3.018, 0.585, 9.619], [5.732, 2.464, 12.032], [8.932, 0.849, 6.445], [10.377, 8.81, 12.067], [9.318, 9.075, 5.127], [3.603, 5.219, 6.706], [0.397, 2.699, 6.697], [4.455, 2.186, 7.092], [5.073, 0.924, 6.255], [5.741, 3.512, 10.797], [0.753, 4.8, 11.075], [5.297, 2.321, 8.491], [10.45, 8.149, 7.235], [1.056, 3.74, 7.806], [10.314, 9.983, 16.809], [9.045, 8.014, 8.064], [8.076, 9.159, 7.486], [3.069, 6.155, 24.013], [2.11, 8.147, 17.002], [10.064, 6.155, 24.01], [11.122, 6.484, 16.494], [8.331, 10.514, 18.503], [4.78, 5.954, 19.944], [6.649, 4.932, 20.374], [8.292, 6.126, 19.698], [10.057, 3.345, 24.069], [3.063, 0.904, 24.019], [1.315, 2.196, 23.647], [1.319, 0.943, 22.064], [8.499, 1.2, 20.072], [10.071, 10.034, 22.55], [10.069, 0.906, 24.021], [1.314, 3.669, 22.261], [4.816, 7.445, 23.646], [2.682, 1.753, 14.192], [6.189, 7.141, 19.139], [6.566, 8.594, 24.073], [9.964, 9.026, 18.717], [6.562, 0.904, 24.006], [2.821, 8.989, 18.803], [8.324, 0.937, 22.063], [3.067, 4.782, 22.542], [10.056, 5.323, 20.362], [2.922, 4.929, 20.381], [3.19, 2.239, 19.623], [6.516, 3.548, 18.611], [1.111, 8.189, 19.742], [10.062, 4.78, 22.544], [8.302, 6.191, 22.063], [1.317, 6.203, 19.807], [4.84, 0.884, 19.861], [10.087, 2.34, 19.937], [6.559, 4.784, 22.546], [3.069, 3.347, 24.07], [10.253, 6.925, 18.174], [3.066, 8.597, 24.071], [6.735, 2.262, 20.095], [3.038, 10.312, 20.441], [6.955, 7.834, 14.767], [8.321, 8.915, 22.261], [5.309, 1.366, 15.297], [6.562, 6.152, 24.024], [10.067, 10.29, 20.454], [4.804, 0.935, 22.058], [8.471, 8.105, 19.767], [6.567, 10.026, 22.542], [6.559, 3.345, 24.07], [1.764, 5.299, 17.889], [4.817, 8.911, 22.253], [10.655, 1.629, 15.47], [4.811, 2.195, 23.639], [2.904, 3.642, 18.046], [4.813, 3.659, 22.245], [7.505, 2.702, 17.017], [8.316, 7.444, 23.647], [1.319, 8.915, 22.251], [1.321, 6.192, 22.058], [8.309, 3.665, 22.251], [1.308, 1.342, 19.98], [1.319, 7.448, 23.641], [3.068, 10.033, 22.544], [4.82, 6.188, 22.062], [6.775, 9.004, 18.687], [3.369, 7.236, 19.462], [2.182, 7.052, 14.726], [8.312, 2.198, 23.642], [10.071, 8.595, 24.073], [5.428, 1.715, 18.022], [4.764, 4.515, 18.49], [6.546, 10.186, 20.408], [8.536, 2.99, 14.726], [1.057, 1.736, 13.295], [8.276, 8.182, 17.289], [4.727, 6.284, 14.25], [1.257, 10.411, 18.58], [4.731, 9.693, 18.671], [3.098, 7.174, 12.211], [7.901, 8.47, 11.728], [8.283, 4.265, 16.038], [9.803, 1.018, 13.277], [2.607, 8.986, 15.407], [4.116, 2.624, 14.719], [10.78, 6.168, 13.19], [1.347, 2.241, 17.836], [8.008, 8.932, 15.745], [3.577, 3.516, 16.219], [0.962, 0.771, 16.819], [9.957, 7.908, 15.132], [4.618, 1.32, 11.673], [6.491, 1.087, 16.548], [2.461, 10.652, 16.301], [7.949, 4.924, 18.061], [4.137, 8.964, 15.035], [0.424, 7.966, 13.585]]}, "run_times": ["melt and quench of 2 cells with the learned potential PET-MAD, 64 runs (169 atoms): 1,965 to 6,290 s each on 4 vCPUs (AMD EPYC, Intel Xeon).", "r²SCAN relaxation, 128 runs (169 atoms): 113 to 1,026 s each on 16 vCPUs (AMD EPYC, Intel Xeon).", "HSE06 single point, 4 runs (169 atoms): 698 to 1,092 s each on 16 vCPUs (AMD EPYC, Intel Xeon)."]}